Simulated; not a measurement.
{"formula": "TlCrGeSe3", "space_group": "P2_1/m", "property": "magnetic ground state among collinear orders", "method": {"name": "r²SCAN+rVV10", "program": "dft", "known_error": "On insulators without a U in our tests, it told rightly whether a magnet has a net moment or is an antiferromagnet in 124 of 135, missed measured ordered moments by 0.4 μB on average, and gave an order to 9 of 22 that really have none. Its competing phases and elements may have used any of our builds. Put on one zero, their energies agreed within 0.13 meV per atom in nine of ten, but about one magnetic run in fifty ended in another state."}, "notes": ["The moments are spins alone, and a site's is that within a sphere whose radius is about 0.4 of its atom's shortest bond.", "A label such as Se1 counts that element's sites, in the structure's order.", "The values with spin–orbit coupling rest on a further run, with no atom moved and the spins started along c. All the others leave it out."], "caution": "Some of these results are doubtful; see the notes after them.", "structure": {"cell": {"a": 8.213, "b": 3.749, "c": 10.143, "beta": 108.67}, "sites": [["Tl", "2e", 0.2237, 0.25, 0.2626], ["Cr", "2e", 0.631, 0.25, 0.1547], ["Ge", "2e", 0.1325, 0.25, 0.5539], ["Se", "2e", 0.1424, 0.25, 0.7984], ["Se", "2e", 0.5924, 0.25, 0.8996], ["Se", "2e", 0.6469, 0.25, 0.4141]], "relaxed_in": "r²SCAN+rVV10", "starting_structure": "a calculated one from the Open Quantum Materials Database"}, "values": {"magnetic_order": "ferromagnetic", "kind_of_order_is_decided_in_this_method": true, "net_moment_μB_per_formula_unit": 3.0, "magnetisation_T": 0.24, "site_moments_μB": {"Cr": 2.91, "Se1": -0.06, "Se2": -0.11}, "with_spin_orbit": {"sizes_of_spin_moments_μB": {"Cr": 2.91}, "net_spin_moment_μB_per_formula_unit": 3.0}, "without_it_on_the_same_k_points": {"sizes_of_spin_moments_μB": {"Cr": 2.91}, "net_spin_moment_μB_per_formula_unit": 3.0}, "list_of_orders": [{"order": "parallel spins", "energy_meV_per_magnetic_atom": 0}, {"order": "spins opposed in none of the Cr–Cr pairs at 3.70 Å and half at 7.89 Å", "energy_meV_per_magnetic_atom": 2.6}, {"order": "spins opposed in none of the Cr–Cr pairs at 3.70 Å and all at 7.89 Å", "energy_meV_per_magnetic_atom": 5.3}, {"order": "spins opposed in half of the Cr–Cr pairs at 3.70 Å and half at 7.89 Å", "energy_meV_per_magnetic_atom": 17.2}, {"order": "spins opposed in all of the Cr–Cr pairs at 3.70 Å and half at 7.89 Å", "energy_meV_per_magnetic_atom": 27}]}, "ground_state": {"method": "r²SCAN+rVV10", "program": "dft", "energy_above_hull_meV_per_atom": 13}, "notes_on_the_results": {"notes": ["By their coarse meshes of k-points, the list's energies can be several meV off.", "This is the lowest state found from 11 collinear starts. The list's distances and energies, per Cr, are from rougher runs with fewer k-points, on the structure relaxed from parallel spins. With the full k-points, and relaxed only where that promised a gain, the best other state lies 2.3 meV per Cr higher. The list leaves out further states, from +27 up.", "Calculated moments can open a gap as narrow as this crystal's in one that is really a metal, as r²SCAN's do in TaSe₂, though a real gap may also be wider."]}}